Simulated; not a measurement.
{"formula": "Sr2PoO4", "space_group": "Pbam", "property": "refractive index and optical absorption", "method": {"name": "r²SCAN by independent particles, moved to HSE06's gap, without excitons, local fields, phonons or spin–orbit coupling", "program": "dft", "known_error": "In our tests on 54 crystals with direct gaps over 1.2 eV, it missed the refractive index measured below the gap by 3% on average, while Abbe numbers were about a quarter too high, and absorption near the edge was often only half the measured."}, "notes": ["If p, d or f levels of Po form a band edge, spin–orbit coupling mixes them, which can brighten a weak or forbidden transition, though not one that parity forbids, and can shrink the spread between polarisations.", "The onsets share the error of HSE06's gap. We have no test against measurement on compounds of Po or At, and in our tests on 56 of Tl, Pb or Bi, HSE06 without spin–orbit coupling missed the measured gap by 0.5 eV on average, and was usually too wide.", "Coordinates of k are in the reciprocal axes of the conventional cell.", "The remaining notes are on the crystal's structure and ground state.", "Rough estimates, from structures that learned potentials relaxed, put some other structures of this formula higher, and DFT didn't calculate them.", "Nearly all the compounds of Po from which the hull is built are copies of like elements' compounds, so a missing competing phase is likelier than usual.", "Without spin–orbit coupling, the gap in r²SCAN of a compound of Pb, Bi or Po can be far wider than the real one, as it is in PbTe and Bi₂Te₃.", "With spin–orbit coupling a gap in r²SCAN is usually too narrow, so it needn't be nearer the real one than the gap without."], "caution": "Some of these results are doubtful; see the notes after them.", "structure": {"cell": {"a": 6.177, "b": 10.425, "c": 3.543}, "sites": [["Sr", "4g", 0.0699, 0.3193, 0], ["Po", "2b", 0, 0, 0.5], ["O", "4g", 0.231, 0.0456, 0], ["O", "4h", 0.1397, 0.8035, 0.5]], "relaxed_in": "r²SCAN", "starting_structure": "a guess, made by putting other elements into another crystal's structure, with its cell estimated from like compounds, by learned potentials and a fit to DFT's volumes"}, "values": {"refractive_index_at_long_wavelengths": 2.16, "electronic_permittivity": 4.67, "refractive_index_at_589_nm": 2.25, "refractive_index_at_589_nm_by_polarisation": {"along a": 2.22, "along b": 2.21, "along c": 2.33}, "birefringence_at_long_wavelengths": 0.105, "birefringence_at_589_nm": 0.116, "abbe_number": null, "onset_of_direct_absorption_at_1_per_μm_eV": 2.89, "onset_above_band_gap_eV": 0.69, "onset_of_direct_absorption_at_10_per_μm_eV": 4.41, "direct_absorption_at_589_nm_per_μm": 0, "efficiency_of_an_ideal_solar_cell_0.5_μm_thick_by_direct_absorption_percent": 4.1}, "ground_state": {"method": "r²SCAN", "program": "dft", "energy_above_hull_meV_per_atom": 0, "magnetic_order": "none"}, "notes_on_the_results": {"notes": ["Every transition is moved up by 0.68 eV, which makes the least direct gap 2.89 eV, as in HSE06. The band gap in HSE06 is 2.20 eV, and without phonons nothing is absorbed between the two.", "The transition across r²SCAN's least direct gap, at the zone-boundary point k = (0.5, 0.5, 0), is weak: its Kane energy 2|p|²/m is 0.38 eV, as a mean over polarisations (0.83 along a, 0.32 along b and 0.00 along c). Several states lie at each end, and the Kane energy is summed over those at one end. The first transition at that point whose mean Kane energy is 1 eV or more lies 1.80 eV higher.", "Some polarisation reaches 1 per μm at 2.89 eV, and at 4.11 eV all of them do, a spread of 1.22 eV. By axis, it is first reached at 2.89 eV along a, 2.90 eV along b and 4.11 eV along c.", "Up to 10 eV, the mean ε₂, smoothed by 0.1 eV, has 5 peaks, of which the lowest in energy and the most prominent are 0.58 at 3.3 eV, 5.9 at 5.0 eV, 5.4 at 6.0 eV and 6.2 at 7.4 eV.", "The mean index rises by 0.0857 from 656 to 486 nm, for an Abbe number of 14.6, which doesn't count, since with phonons the crystal would absorb some of that light across its indirect gap.", "Sunlight (AM1.5G) offers 10.6 mA/cm² above the band gap of 2.20 eV, of which a film 500 nm thick on a mirror, with no reflection at its front, absorbs 2.4 by direct transitions. With only the radiative loss of a perfect absorber with that gap, a film's efficiency would be 4.1%. With so indirect a gap a real film also absorbs with a phonon's help, as silicon does, and could be far more efficient.", "Spin–orbit coupling, which is left out, narrows the least direct gap by 0.42 eV, and may move the onsets by as much. A solar cell's efficiency could be far from this one."]}, "run_times": {"this_property": ["HSE06 single point with band energies (14 atoms, 48 k-points, bands at 2 k-points): 54 s on 16 vCPUs (Intel Xeon).", "r²SCAN single point with independent-particle optics, 2 runs (14 atoms, 72 k-points): 29 s (1 k-point for the optics, 42 empty bands) and 5.3 min (67 empty bands, k·p interpolation between the k-points) on 4 vCPUs (Intel Xeon).", "Together these used 38 vCPU-minutes."]}}